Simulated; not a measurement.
{"material": "I4/mmm NbPd₃(001) on I4/mcm Ta₂B(001)", "family": "joints between two conductors", "design": {"substrate": "Ta2B", "film": "NbPd3", "fit": 1}, "method": "One abrupt interface between two stoichiometric slabs in vacuum, at 0 K, with the film strained to the substrate. Indices are on the axes of each space group's standard setting. Each crystal was relaxed beforehand in r²SCAN+rVV10 in VASP. The learned potential PET-MAD ranked its faces and endings, and with D3 chose the arrangement, and but for magnetic metals and some other magnets set the film's thinning and inner displacements and each slab's far face, which DFT holds as they are. r²SCAN+rVV10 in our DFT code (PAW, 480 eV, dipole correction) relaxed up to 6 Å on each side of the interface, and the same atoms of each slab alone, for up to three pairs of endings. The values are those of the pair with the highest work of separation less the cost of its two cuts, which is the potential's less what the bare slabs gain in DFT.", "check_against_measurements": {"summary": "The works were compared with published values for 30 pairs. The 6 pairs of solid elements, whose values rest on estimated surface energies, were 0.27 J/m² off (root mean square), but the 24 of a metal on a carbide, nitride or boride, mostly measured as liquid drops and then raised by 28% (the median by which the solid metals' calculated surface energies exceed their liquids' measured surface tensions), were 1.3 J/m² too high on average, and their differences hardly beat predicting none (1.15 against 1.26 J/m²). The work functions of 41 faces, nearly all of elements, were 0.31 eV off, and 0.11 eV too low on average. Works between other compounds, and the distance, are unchecked. About a fifth of the library was added after this comparison: most of its magnets, ordered alloys and semimetals, every crystal of over 24 atoms, and those with Pr, Nd or a noble gas.", "properties": {"work of separation": {"bar": "missed, with an error in a change of 1.18 J/m², against a bar of 0.45 and 1.44 for predicting no change", "least_change_taken_as_resolved": "1.45 J/m²"}, "contact potential": {"bar": "missed, with an error in a change of 0.41 eV, against a bar of 0.30 and 0.82 for predicting no change", "least_change_taken_as_resolved": "0.45 eV"}}}, "warnings": ["Nothing tests how far the two crystals would react in time, or whether this interface could be grown. Other faces, endings or oxygen contents can give very different values."], "substrate": {"formula": "Ta2B", "space_group": "I4/mcm", "lattice_lengths_A": [5.768, 5.768, 4.861], "face": "(001)", "cells_in_the_ending": 1, "outer_planes_before_relaxing": "Ta₄, B₂ at 1.2 Å, Ta₄ at 2.4 Å", "on_the_relaxed_bare_face": "each element's outermost atom lies at a depth of 0.0 Å for Ta and 1.1 Å for B", "bare_work_function_eV": 5.02}, "film": {"formula": "NbPd3", "space_group": "I4/mmm", "lattice_lengths_A": [3.896, 3.896, 7.995], "face": "(001)", "cells_in_the_ending": 1, "outer_planes_before_relaxing": "NbPd, Pd₂ at 2.0 Å", "on_the_relaxed_bare_face": "each element's outermost atom lies at a depth of 0.0 Å for Pd and 0.1 Å for Nb", "note": "The lattice lengths are the unstrained crystal's, and the bare levels the strained film's.", "bare_work_function_eV": 4.68}, "fit": "2 cells of NbPd₃(001) on 1 of Ta₂B(001), with [1-10] along [010], in 33.3 Å² and 54 atoms; the film is strained by +4.7% and +4.7% in the plane and −5.0% along its normal", "values": {"work_of_separation_J_per_m2": 5.56, "shortest_distance_across_A": 2.74, "contact_potential_eV": -0.35}, "standard_errors": {}, "definitions": {"work_of_separation_J_per_m2": "The energy to part the interface into two relaxed slabs, with the film still strained.", "shortest_distance_across_A": "The shortest distance between an atom of the substrate and one of the film.", "contact_potential_eV": "The film's work function less the substrate's, on the bare faces that join."}, "search": ["the learned potential PET-MAD, with D3's dispersion, relaxed 48 placings of 6 pairs of endings, and has a work of separation of 5.89 J/m² for this one", "Ta₂B ends, before relaxing and in one cell of its face, in Ta₄, B₂ at 1.2 Å, Ta₄ at 2.4 Å", "NbPd₃ ends, before relaxing and in one cell of its face, in NbPd, Pd₂ at 2.0 Å"], "other_endings": ["in the same DFT with Ta₂B ending in B₂, Ta₄ at 1.2 Å, B₂ at 2.4 Å, which ranks 0.27 J/m² behind: contact potential −0.81 eV and work of separation 5.28 J/m², with a bare work function of 5.48 eV for Ta₂B and Pd–B nearest across (its joined cell's furthest atom, of Pd, moved 0.67 Å)", "in the same DFT with Ta₂B ending in B, Ta₄ at 1.2 Å, B₂ at 2.4 Å (the cut goes through a plane of B₂, and leaves it partly filled, with B), which ranks 0.31 J/m² behind: contact potential −0.56 eV and work of separation 5.23 J/m², with a bare work function of 5.23 eV for Ta₂B and Pd–B nearest across (its joined cell's furthest atom, of Pd, moved 0.84 Å)"], "bonding": "shortest distance across 2.74 Å (Nb–Ta, the film's atom first); contacts within 1.17 times their covalent radii and 0.7 Å of both atoms' shortest: Nb–Ta 12.0 per nm² at 2.74 Å, Pd–Ta 24.0 per nm² at 2.94 Å", "structure": {"cell_A": [[5.768, 0.0, 0.0], [0.0, 5.768, 0.0], [0.0, 0.0, 35.84]], "symbols": "B B Ta Ta Ta Ta B B Ta Ta Ta Ta B B Ta Ta Ta Ta B B Ta Ta Ta Ta B B Ta Ta Ta Ta Pd Pd Nb Pd Pd Pd Nb Pd Pd Pd Nb Pd Pd Pd Nb Pd Pd Pd Nb Pd Pd Pd Nb Pd", "substrate_atoms": 30, "positions_from_the_learned_potential_A": [[2.89, 2.88, 6.98], [0.0, 0.0, 6.98], [1.91, 0.98, 7.62], [3.87, 4.79, 7.61], [4.79, 1.91, 7.62], [0.98, 3.87, 7.62], [0.0, 5.77, 8.81], [2.89, 2.88, 8.81], [4.8, 3.85, 10.06], [0.97, 1.92, 10.06], [1.92, 4.8, 10.06], [3.86, 0.97, 10.06], [2.88, 2.88, 11.31], [0.0, 5.77, 11.31], [1.92, 0.96, 12.5], [3.84, 4.81, 12.5], [4.81, 1.92, 12.5], [0.96, 3.84, 12.5], [0.0, 5.77, 13.75], [2.88, 2.88, 13.74], [4.81, 3.84, 14.92], [0.96, 1.93, 14.92], [1.93, 4.81, 14.92], [3.84, 0.96, 14.92], [2.88, 2.88, 16.06], [0.0, 5.77, 16.06], [1.83, 1.06, 17.34], [3.94, 4.71, 17.34], [4.71, 1.83, 17.34], [1.06, 3.94, 17.34], [4.33, 1.45, 28.86], [1.45, 1.45, 28.86], [0.0, 2.89, 27.13], [0.0, 0.0, 27.1], [1.44, 1.45, 25.17], [4.33, 1.44, 25.17], [0.01, 0.01, 23.31], [0.0, 2.89, 23.29], [4.33, 1.45, 21.42], [1.45, 1.45, 21.41], [5.76, 2.89, 19.59], [0.01, 5.77, 19.33], [1.45, 4.33, 28.86], [4.33, 4.33, 28.86], [2.89, 0.01, 27.13], [2.89, 2.89, 27.1], [4.33, 4.33, 25.17], [1.44, 4.33, 25.17], [2.88, 2.89, 23.31], [2.88, 0.0, 23.29], [1.45, 4.33, 21.41], [4.33, 4.33, 21.42], [2.89, 0.01, 19.59], [2.88, 2.88, 19.33]], "relaxed_positions_A": [[2.89, 2.88, 6.98], [0.0, 0.0, 6.98], [1.91, 0.98, 7.62], [3.87, 4.79, 7.61], [4.79, 1.91, 7.62], [0.98, 3.87, 7.62], [0.0, 5.77, 8.81], [2.89, 2.88, 8.81], [4.8, 3.85, 10.06], [0.97, 1.92, 10.06], [1.92, 4.8, 10.06], [3.86, 0.97, 10.06], [2.88, 2.88, 11.31], [0.0, 5.77, 11.31], [1.93, 0.96, 12.48], [3.84, 4.81, 12.48], [4.81, 1.93, 12.48], [0.96, 3.84, 12.48], [0.0, 5.77, 13.72], [2.89, 2.88, 13.72], [4.81, 3.84, 14.9], [0.96, 1.93, 14.9], [1.93, 4.81, 14.9], [3.84, 0.96, 14.9], [2.89, 2.88, 16.06], [0.0, 5.77, 16.06], [1.83, 1.06, 17.32], [3.94, 4.71, 17.32], [4.71, 1.83, 17.32], [1.06, 3.94, 17.32], [4.33, 1.45, 28.87], [1.44, 1.44, 28.87], [0.0, 2.89, 27.14], [0.0, 0.0, 27.11], [1.44, 1.45, 25.19], [4.33, 1.44, 25.19], [0.0, 0.0, 23.33], [0.0, 2.89, 23.31], [4.33, 1.45, 21.44], [1.45, 1.44, 21.44], [5.77, 2.89, 19.62], [0.0, 5.77, 19.37], [1.45, 4.33, 28.87], [4.33, 4.33, 28.87], [2.89, 0.01, 27.14], [2.88, 2.89, 27.11], [4.33, 4.33, 25.19], [1.44, 4.33, 25.19], [2.88, 2.89, 23.33], [2.88, 0.0, 23.31], [1.44, 4.32, 21.44], [4.32, 4.33, 21.44], [2.89, 0.0, 19.62], [2.89, 2.89, 19.37]], "largest_force_eV_per_A": 0.025}, "run_times": ["structure search with the learned potential PET-MAD and D3 (54 atoms): 158 s on 16 vCPUs (AMD EPYC).", "r²SCAN+rVV10 relaxation of a slab in our DFT code, 7 runs (24 to 54 atoms): 35 to 332 s each on 16 vCPUs (AMD EPYC, Intel Xeon).", "r²SCAN+rVV10 single point of a slab in our DFT code, 7 runs (24 to 54 atoms): 24 to 105 s each on 16 vCPUs (AMD EPYC, Intel Xeon)."]}